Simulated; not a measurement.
{"formula": "Pd5AuAl6", "space_group": "Cmmm", "property": "optical response and colour of a metal", "method": {"name": "r²SCAN", "program": "dft", "known_error": "In our tests on 21 metals, its reflectance near 633 nm missed the measured one by 4 percentage points in the median, but by 19 to 28 in copper, TiN and AuAl₂, and in an earlier test by 38 in VN."}, "notes": ["The spectrum is that of independent particles, without local fields or spin–orbit coupling. The free electrons' damping isn't calculated, but taken as 0.1 eV. The transitions between bands are smeared by 0.1 eV, and their lifetimes, which would smooth peaks and dips, are left out.", "A reflectance is a flat surface's at normal incidence, and the colour is that of its mirror reflection in daylight. They and ε are means over polarisations. The film is free-standing and has that mean ε, and the sunlight is AM1.5G. The sphere is far smaller than the wavelength, and a value for a range is a mean over photon energy. The dip is the lowest clear local minimum from 390 to 750 nm, and its place is only rough.", "The lowest plasmon is taken as the first energy at which ε₁ rises through zero with an ε₂ under 2, or under 5 if that zero is sharp. The strongest peak of energy loss can lie far higher. Over 8 eV ε₁ often grazes zero, so the plasmon can be many eV wide, and another zero could have counted. Its energy hasn't been tested against measurement."], "structure": {"cell": {"a": 4.333, "b": 13.062, "c": 6.144}, "sites": [["Pd", "2a", 0, 0, 0], ["Pd", "4i", 0, 0.3363, 0], ["Pd", "4j", 0, 0.3308, 0.5], ["Au", "2d", 0, 0, 0.5], ["Al", "4l", 0, 0.5, 0.2447], ["Al", "8n", 0, 0.1697, 0.2459]], "relaxed_in": "r²SCAN", "starting_structure": "a calculated one from the Alexandria database"}, "values": {"unscreened_plasma_energy_of_free_electrons_eV": 7.72, "least_unscreened_plasma_energy_over_polarisations_eV": 7.53, "polarisation_of_plasmon_and_onset": "none, as they are those of the mean ε", "lowest_plasmon_eV": 17.89, "interband_onset_eV": null, "reflectance_percent": {"450 nm": 42, "550 nm": 31, "633 nm": 66, "650 nm": 75}, "permittivity_at_633_nm": {"ε1": -4.3, "ε2": 2.8}, "dip_in_reflectance": {"wavelength_nm": 560, "reflectance_percent": 30}, "interband_ε2": {"0.5 eV": 18, "0.75 eV": 5.2, "1 eV": 2.4, "1.25 eV": 1.4, "1.5 eV": 1.1, "2 eV": 2.4, "3 eV": 11, "5 eV": 5.5}, "plasmonic_quality_−ε1/ε2_at_633_nm": 1.5, "colour_CIELAB": {"L*": 67, "a*": 20, "b*": -6, "C*": 21}, "sunlight_absorbed_by_an_opaque_piece_percent": 28, "daylight_through_a_10_nm_film_percent": 55, "width_of_hyperbolic_range_eV": 0.0, "absorption_of_a_small_sphere_in_water_um2_per_um3": {"400 to 700 nm": 28, "700 to 1350 nm": 1.8}, "mean_interband_ε2_from_800_to_2500_nm": 4.0}, "ground_state": {"method": "r²SCAN", "program": "dft", "energy_above_hull_meV_per_atom": 46, "magnetic_order": "none"}, "notes_on_the_results": {"notes": ["The free electrons' plasma energy is 7.72 eV (7.9 along a, 7.5 along b and 7.7 along c). The mean ε₁ first rises through zero at 2.15 eV, but with an ε₂ of 5.0 that is too damped to count as a plasmon. With such a loss a zero counts only if its width is under a fifth of its energy, and this one's width is 0.60 eV. The lowest zero that is sharp, or has little loss, is the plasmon at 17.89 eV.", "Up to 8 eV, the mean ε₂ of the transitions between bands has a local peak of 11 at 2.9 eV. It is already over 1 at 0.3 eV, the lowest energy that is looked at, so no onset is given. A clear window, in which it stays under 1 just above the plasmon, is looked for only where the plasmon lies under 5 eV.", "At 633 nm, depending on the polarisation, it reflects 70% along a, 62% along b and 66% along c, a contrast of 8 points.", "Between 0.5 and 5 eV, a small sphere of it in water absorbs with its most prominent peak at 1.98 eV, where its cross-section for each volume is 72 μm² per μm³ and ε is −3.9 + 2.5i for the polarisation that absorbs most. The sphere's plasmon needs ε₁ near −3.5 and a small ε₂.", "From 4.64 eV to 4.79 eV, ε₁ is negative for one polarisation and positive for another, and that is the widest of several such stretches. But to count as hyperbolic it has to be larger in size than ε₂ in both, and no such range is 0.05 eV wide. Within that stretch it comes nearest at 4.68 eV, where ε is −0.06 + 5.8i along a, −0.10 + 5.8i along b and 0.11 + 5.8i along c.", "The remaining notes are on the crystal's structure and ground state.", "The crystal's relaxation began in space group P2/m with 12 atoms in the primitive cell, and ended within 0.03 Å of the higher symmetry of space group Cmmm."]}, "run_times": {"this_property": ["r²SCAN single point with independent-particle optics (12 atoms, 350 k-points, 175-point k-mesh for the optics, 145 bands, k·p interpolation between the k-points): 46 s on 16 vCPUs (AMD EPYC)."]}}